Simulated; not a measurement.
{"formula": "MnBr2Cl2", "space_group": "C2/c", "property": "refractive index and optical absorption", "method": {"name": "r²SCAN+U+rVV10 by independent particles, moved to HSE06's gap, without excitons, local fields, phonons or spin–orbit coupling", "program": "dft", "known_error": "We have no test on magnets, and in our tests on 54 other crystals with direct gaps over 1.2 eV, it missed the refractive index measured below the gap by 3% on average."}, "notes": ["HSE06 can hold up moments and open a false gap in a compound that is really a metal, as many with one d electron or a mixed valence are.", "The onsets share the error of HSE06's gap. In our tests on 44 magnetic insulators of 3d metals, HSE06 missed the measured gap, mostly an edge of absorption, by 0.7 eV on average, and was usually too wide.", "Coordinates of k are in the reciprocal axes of the conventional cell.", "The remaining notes are on the crystal's structure and ground state.", "In our tests on five chlorides and bromides, the gap in r²SCAN with a U was up to 1.5 eV too narrow.", "r²SCAN+U+rVV10 can choose the wrong magnetic order, or give one to a crystal that really has none."], "caution": "Some of these results are doubtful; see the notes after them.", "values": {"refractive_index_at_long_wavelengths": 4.0, "electronic_permittivity": 24.1, "refractive_index_at_589_nm": 1.58, "refractive_index_at_589_nm_by_polarisation": {"at 34° from a": 0.22, "at 22° from c": 1.77, "along b": 2.75}, "birefringence_at_long_wavelengths": 6.269, "birefringence_at_589_nm": 2.534, "abbe_number": null, "onset_of_direct_absorption_at_1_per_μm_eV": 0.99, "onset_above_band_gap_eV": 0.03, "onset_of_direct_absorption_at_10_per_μm_eV": 0.99, "direct_absorption_at_589_nm_per_μm": null, "efficiency_of_an_ideal_solar_cell_0.5_μm_thick_by_direct_absorption_percent": 30.0}, "structure": {"cell": {"a": 10.293, "b": 8.936, "c": 6.47, "beta": 102.29}, "sites": [["Mn", "4e", 0, 0.0839, 0.25], ["Br", "8f", 0.1264, 0.3085, 0.3903], ["Cl", "8f", 0.1366, 0.0861, 0.9479]], "relaxed_in": "r²SCAN+U+rVV10 (U = 1.7 eV on Mn)", "starting_structure": "a calculated one, made by putting other elements into a structure from the Materials Project or the Crystallography Open Database and relaxing it with the learned potential PET-OMat"}, "ground_state": {"method": "r²SCAN+U+rVV10", "program": "dft", "energy_above_hull_meV_per_atom": 152, "magnetic_order": "antiferromagnetic"}, "notes_on_the_results": {"notes": ["Every transition is moved up by 0.66 eV, which makes the least direct gap 0.99 eV, as in HSE06. The band gap in HSE06 is 0.96 eV, and without phonons nothing is absorbed between the two.", "The transition across r²SCAN+U+rVV10's least direct gap, at the zone-boundary point k = (0, 0, 0.5), is allowed: its Kane energy 2|p|²/m is 3.44 eV, as a mean over polarisations.", "Some polarisation reaches 1 per μm at 0.99 eV, and at 1.79 eV all of them do, a spread of 0.80 eV. The first polarisation lies at 35° from a and the last at 25° from c, 88° apart.", "Up to 8 eV, the mean ε₂, smoothed by 0.1 eV, has 5 peaks, of which the lowest in energy and the most prominent are 105 at 1.1 eV, 3.1 at 2.3 eV, 3.0 at 3.5 eV and 2.5 at 5.2 eV.", "Light of 589 nm lies above the direct gap, so the index there is the real part of a complex one, which we haven't tested and which can change fast with the wavelength. The mean index doesn't rise from 656 nm to 486, where it is 1.51 and 1.35, so it has no Abbe number.", "The mean indices, the absorption, its onsets and the efficiency are from n and k averaged over the three principal polarisations, whose permittivities are the eigenvalues of the complex tensor. The electronic permittivity is the mean of those eigenvalues in the static limit, and so needn't be the mean index squared. At 589 nm the three polarisations have indices of 0.22, 1.77 and 2.75, and coefficients 4πk/λ of 90, 0.91 and 2.4 per μm. The onsets that are given for single polarisations are for linear ones, which needn't be these. Where the polarisations differ much, a real film or powder can be far from their mean, depending on its grains' size and orientation. For the first polarisation, ε₁ is negative, and a flat face would reflect 96% of the light, so the coefficient says how fast light dies away inside the crystal, and not how much of a beam is absorbed. No mean absorption is given at that wavelength, since at least one polarisation both absorbs and has a negative ε₁, with a reflectance of over 90%, so its coefficient is no fair measure of its absorption. Strong transitions at lower photon energies push at least one polarisation's ε₁ near or below zero there. Local fields and those transitions' lifetimes would move and weaken that resonance, so the values at this wavelength are only rough.", "Sunlight (AM1.5G) offers 50.6 mA/cm² above the band gap of 0.96 eV, of which a film 500 nm thick on a mirror, with no reflection at its front, absorbs 48.8. With only the radiative loss of a perfect absorber with that gap, a film's efficiency would be 30.0%. That is as uncertain as the absorption near the edge.", "Part of the solar current comes from photon energies at which a polarisation has a negative ε₁, and a flat face would reflect over 90% of its light. Leaving those k out would lower the efficiency from 30.0 to 19.8%.", "The shift exceeds the gap that it corrects, so the strength of the absorption near the edge is uncertain. Where that absorption is strong, the index is uncertain too, even at long wavelengths. In a magnet one shift for all transitions is crude, and those within an ion's own shell, which colour many such crystals, are missing.", "The remaining notes are on the crystal's structure and ground state.", "The crystal's relaxation moved far from the starting structure.", "The crystal's strongest bonds, judged by their lengths, formed chains before its relaxation, and now form a three-dimensional network."]}, "run_times": {"this_property": ["HSE06 single point with band energies, 3 runs (10 atoms, 30 k-points, spin-polarised): from 28 s to 70 s (both of those: bands at 8 k-points) on 16 vCPUs, summing to 2.1 min.", "PBEsol+U single point, 2 runs (10 atoms, 12 k-points, spin-polarised): 10 s each on 4 vCPUs (Intel Xeon).", "PBEsol+U search for the lowest filling of the orbitals (10 atoms, 12 k-points, spin-polarised, light settings): 13 s on 4 vCPUs (Intel Xeon).", "r²SCAN+U+rVV10 single point with independent-particle optics (10 atoms, 147 k-points, 105 bands, k·p interpolation between the k-points, spin-polarised): 98 s on 16 vCPUs (Intel Xeon).", "r²SCAN+U+rVV10 single point with independent-particle optics (10 atoms, 147 k-points, 1 k-point for the optics, 24 empty bands, spin-polarised): 94 s on 16 vCPUs (Intel Xeon).", "Together these used 88 vCPU-minutes."]}}